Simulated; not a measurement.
{"formula": "Mg3Pt", "space_group": "P6_3/mmc", "property": "surface energy and work function", "of": {"face": "(1 0 -1 1)", "termination": "Mg, with 2 Mg at 0.59 Å beneath it as cut"}, "method": {"name": "r²SCAN on a slab", "program": "dft", "known_error": "In our r²SCAN tests, work functions were 0.2 eV too low on average and up to 0.7 (37 faces of 16 crystals), and five elements' mean surface energies within 21% of measurement; compounds' are untested."}, "notes": ["The surface stress is rough: in our test on one face of a metal, it went from 0.8 to 1.9 N/m with the mesh and the thickness.", "The cut breaks 26.1 Mg–Mg (2.86 to 3.01 Å) and 19.0 Mg–Pt (2.65 to 3.01 Å) bonds per nm², for the two new faces together.", "The slab is bare and stoichiometric. A learned potential (PET-OMat) chose its cut and starting positions, from which r²SCAN relaxed it. A reconstruction may have been missed, and no other thickness was tried.", "The values leave out spin–orbit coupling.", "The remaining notes are on the crystal's structure and ground state.", "A real form can lie above another if it is made at high pressure or temperature. DFT can also misrank two forms, as r²SCAN puts rutile above anatase, and hcp Co above bcc."], "caution": "The crystal's structure or ground state is in some doubt; see the notes after the results.", "structure": {"cell": {"a": 4.594, "c": 8.281}, "sites": [["Mg", "2b", 0, 0, 0.25], ["Mg", "4f", "1/3", "2/3", 0.5771], ["Pt", "2c", "1/3", "2/3", 0.25]], "relaxed_in": "r²SCAN", "starting_structure": "a calculated one from the Materials Project", "slab": {"atoms": 24, "thickness_A": 10.8, "surface_cell": {"a": 4.59, "b": 9.47, "gamma": 76.0}}}, "values": {"surface_energy_J_per_m2": 1.0, "work_function_eV": 3.4, "tensile_surface_stress_averaged_over_directions_N_per_m": 1.2, "outer_atoms_move_out_from_slab_middle_A": {"Mg": -0.34}}, "ground_state": {"method": "r²SCAN", "program": "dft", "energy_above_hull_meV_per_atom": 17, "magnetic_order": "none"}, "notes_on_the_results": {"notes": ["The remaining notes are on the crystal's structure and ground state.", "The crystal lies 17 meV per atom above another structure of this formula, one from the Materials Project in space group P6_3cm."]}, "run_times": {"this_property": ["The learned potential PET-OMat, first guess at the structure, which DFT may not use (8 atoms): 8 s on 4 vCPUs (Intel Xeon).", "The learned potential PET-OMat, screening and relaxations of candidate slabs, 3 runs (at most 112 atoms): from 1.7 min (1 face) to 4.8 min (13 faces) on 16 vCPUs (AMD EPYC), summing to 8.4 min.", "r²SCAN relaxation in a fixed cell, 3 runs (cell with vacuum): from 18 s (24 atoms, 40 k-points, 4 steps) to 95 s (24 atoms, 32 k-points, 5 steps) on 16 vCPUs, summing to 2.4 min.", "r²SCAN single point, 4 runs: from 20 s (16 atoms, 672 k-points) to 35 s (32 atoms, 84 k-points, cell with vacuum) on 16 vCPUs (AMD EPYC), summing to 1.8 min.", "r²SCAN single point, 2 runs (8 atoms): 42 s (1,428 k-points) and 1.8 min (1,368 k-points) on 4 vCPUs (AMD EPYC).", "Together these used 3.5 vCPU-hours.", "These runs were for 3 cuts of its faces together."]}}